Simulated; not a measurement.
{"formula": "CoCuAs", "space_group": "P4/nmm", "property": "magnetocrystalline anisotropy and orbital moments", "method": {"name": "r²SCAN with spin–orbit coupling, in the projected form, by second variation, summed by tetrahedra", "program": "dft", "known_error": "On 20 ferromagnetic metals in our tests, given their measured structures and orders, it had the measured easy direction for 16 and the anisotropy constant within a factor of two for 10, but another order can reverse its sign. r²SCAN has no unique form for spins that can tilt. On 60 random magnets with small cells, in the DFT code but with smearing, older PAW data and coarser k-meshes, the spin–orbit part in its multicollinear form, which we trust less, differed from the projected form's by a median of 21%, and had the other sign for 6. In the projected form, second variation came within 10% of self-consistent runs for 56 of the 58 of those that had both."}, "notes": ["The anisotropy is for 0 K, and includes the dipolar energy. We haven't tested the orbital moments against measurements.", "The remaining notes are on the crystal's structure and ground state.", "r²SCAN puts the magnetic metals Cr, Fe and Co too low in energy beside many of their compounds, so one that has been made can seem unstable, most of all where that element is among its competing phases.", "r²SCAN can give a metal moments that are too large, or that the real one lacks, and can choose the wrong order."], "structure": {"origin_choice": 2, "cell": {"a": 3.743, "c": 5.608}, "sites": [["Co", "2a", 0.75, 0.25, 0], ["Cu", "2c", 0.25, 0.25, 0.3174], ["As", "2c", 0.25, 0.25, 0.7452]], "relaxed_in": "r²SCAN", "starting_structure": "a calculated one from the Alexandria database"}, "values": {"anisotropy_constant_MJ_per_m3": -0.41, "anisotropy_energy_meV_per_magnetic_atom": -0.1, "easy_plane_at_right_angles_to": "c", "direction_is_clear_of_the_k_point_error": true, "spin_magnetisation_T": 0.18, "orbital_moments_μB": {"spins along c": {"Co": 0.006}, "spins along a": {"Co": 0.016}}}, "ground_state": {"method": "r²SCAN", "program": "dft", "energy_above_hull_meV_per_atom": 97, "magnetic_order": "ferromagnetic"}, "notes_on_the_results": {"notes": ["Spin–orbit coupling is added to the collinear state by second variation. In r²SCAN the spin moments within atomic spheres are Co 0.63 μB.", "The spins lie in the plane at right angles to c. Along c they cost 0.101 meV per magnetic atom more, so K = −0.41 MJ/m³, to within about 0.07 from the k-points and how they are summed.", "In meV per magnetic atom, the energy along a less that along c is made of −0.104 from spin–orbit coupling in second variation with smearing, +0.007 from removing the smearing and −0.003 from the dipolar fields between the atoms (without a sample's shape). Half the change in each element's spin–orbit energy is Co −0.129, Cu +0.019, As +0.006. That splits what two elements cause together equally between them, and would add up to the first part if second order were exact.", "Orbital moments are means over a site's atoms, projected on orthogonalised (Löwdin) atomic orbitals, in second variation, and positive where parallel to the atom's spin.", "The anisotropy field 2|K|/M would be 5.9 T, but no field, magnetic hardness or energy product is given as a value where μ₀M is under 0.2 T.", "The dipolar part is summed over the spin density of the run without spin–orbit coupling. It leaves out each atom's field on itself, taking an atom to be all the points that lie nearest to it.", "In its projected form, r²SCAN sees the spin density only along the direction that is being tested, so a tilt of the spins away from that direction has no exchange field.", "The finest k-mesh has 4,000 points. The directions' energies are summed on it by tetrahedra, which have no smearing but converge more slowly with the k-mesh. The density, the spin and orbital moments and the elements' shares have a Gaussian smearing of 0.1 eV. The PAW data and the cutoff, of 561 eV, are the defaults of the DFT code."]}, "run_times": {"this_property": ["r²SCAN single point (6 atoms, 500 k-points, spin-polarised): 15 s on 4 vCPUs (Intel Xeon).", "NumPy and SciPy, dipolar sum over the spin density: 2 s on 4 vCPUs (Intel Xeon).", "r²SCAN single point with force-theorem magnetic anisotropy, continued from the converged state (6 atoms, 500 k-points, 4,000-point k-mesh for the non-self-consistent bands, spin-polarised): 1.7 min on 4 vCPUs (Intel Xeon).", "Together these used 7.8 vCPU-minutes."]}}